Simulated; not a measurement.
{"formula": "Mn2SiO3(OH)2·H2O", "space_group": "Pca2_1", "property": "dielectric response", "method": {"name": "r²SCAN+U+rVV10 (U = 1.7 eV on Mn) finite displacements for the vibrations and the Born charges, by forces and Berry phases, and HSE06 perturbation theory for the electronic permittivity, at 0 K, in its magnetic order", "program": "dft", "known_error": "In our tests of this method on magnetic insulators in which HSE06 gave a value, most of them with a U, the electronic permittivity was typically 5% from the measured one (12 crystals, whose mean errors reached 10%), and the static one typically 7% (15, many measured at room temperature, whose mean errors reached 21%), but no tested crystal was molecular or hydrogen-bonded or was made of layers or chains."}, "notes": ["Perturbation theory here doesn't take r²SCAN with spin, so the electronic permittivity is HSE06's, on the same structure.", "Any group that turns in the real crystal, and would add to the static permittivity, is held here in one orientation.", "The indices and the reflectance, at normal incidence, hold well below the gap and above the vibrations, and the polarisability is by Clausius and Mossotti's relation. A single permittivity is a mean over directions, and the single index and the reflectance follow from the mean electronic permittivity. The principal indices are listed lowest first, and the birefringence is their spread.", "Tensors have x along a and y in the plane of a and b, and a Born tensor is that of the atom at its site's listed position, with a row for each direction of the field. An element's sites are numbered in the structure's order.", "The listed frequencies are harmonic, at Γ and transverse, with each degenerate set given once. Stability away from Γ wasn't calculated.", "The static permittivity is for a cell that keeps its shape, so it leaves out any part from a piezoelectric strain.", "The remaining notes are on the crystal's structure and ground state.", "In our tests on oxides of divalent Mn or Ni, the gap in r²SCAN with a U was mostly too narrow, by up to 1.8 eV.", "r²SCAN+U+rVV10 can choose the wrong magnetic order, or give one to a crystal that really has none."], "caution": "Some of these results are doubtful; see the notes after them.", "structure": {"cell": {"a": 12.672, "b": 7.178, "c": 5.322}, "sites": [["Mn", "4a", 0.0409, 0.1696, 0], ["Mn", "4a", 0.1891, 0.183, 0.4797], ["H", "4a", -0.0006, 0.334, 0.5038], ["H", "4a", 0.0636, 0.4804, 0.6795], ["H", "4a", 0.1187, 0.889, 0.2335], ["H", "4a", 0.1818, 0.4601, 0.1288], ["Si", "4a", 0.1855, 0.7879, 0.7949], ["O", "4a", 0.0518, 0.3432, 0.6446], ["O", "4a", 0.0727, 0.6913, 0.7492], ["O", "4a", 0.0754, 0.9851, 0.3078], ["O", "4a", 0.1762, 0.3256, 0.1316], ["O", "4a", 0.1818, 0.0124, 0.8076], ["O", "4a", 0.2307, 0.7172, 0.0738]], "relaxed_in": "r²SCAN+U+rVV10 (U = 1.7 eV on Mn)", "starting_structure": "a measured one from the Crystallography Open Database"}, "values": {"static_permittivity": 7.45, "electronic_permittivity": 2.84, "ionic_permittivity": 4.61, "refractive_index": 1.69, "principal_refractive_indices": [1.671, 1.691, 1.694], "birefringence": 0.023, "reflectance_below_the_gap": 0.065, "electronic_polarisability_Å3_per_formula_unit": 11.0, "static_permittivity_tensor": [[7.72, 0, 0], [0, 6.73, 0], [0, 0, 7.89]], "electronic_permittivity_tensor": [[2.86, 0, 0], [0, 2.79, 0], [0, 0, 2.87]], "born_charges_e": [{"site": "Mn1", "mean": 2.28, "tensor": [[2.51, 0.04, -0.01], [-0.04, 1.95, 0.03], [-0.01, 0.06, 2.39]]}, {"site": "Mn2", "mean": 2.24, "tensor": [[2.29, 0.02, 0.06], [-0.07, 2.03, -0.05], [0.03, -0.05, 2.39]]}, {"site": "H1", "mean": 0.73, "tensor": [[0.85, 0.13, 0.62], [0.1, 0.29, 0.16], [0.58, 0.17, 1.04]]}, {"site": "H2", "mean": 0.83, "tensor": [[0.31, 0.22, 0.05], [0.23, 1.84, 0.4], [0.03, 0.34, 0.36]]}, {"site": "H3", "mean": 0.41, "tensor": [[0.47, -0.08, -0.08], [-0.07, 0.33, 0.05], [-0.07, 0.06, 0.43]]}, {"site": "H4", "mean": 0.49, "tensor": [[0.32, 0.1, -0.01], [0.12, 0.82, -0.07], [-0.01, -0.08, 0.32]]}, {"site": "Si", "mean": 3.18, "tensor": [[3.23, 0.12, 0.06], [0.2, 2.92, 0.05], [-0.05, 0.02, 3.41]]}, {"site": "O1", "mean": -1.51, "tensor": [[-1.3, -0.08, -0.22], [-0.04, -1.73, -0.2], [-0.19, -0.19, -1.5]]}, {"site": "O2", "mean": -1.92, "tensor": [[-2.17, -0.35, -0.09], [-0.29, -1.97, -0.01], [-0.05, 0.01, -1.63]]}, {"site": "O3", "mean": -1.47, "tensor": [[-1.57, -0.26, 0.01], [-0.18, -1.28, 0.19], [-0.02, 0.22, -1.55]]}, {"site": "O4", "mean": -1.52, "tensor": [[-1.54, -0.04, 0], [0.03, -1.52, 0.07], [0.01, 0.07, -1.49]]}, {"site": "O5", "mean": -1.83, "tensor": [[-1.64, -0.03, 0.01], [-0.06, -2.12, 0.01], [0.05, 0.01, -1.73]]}, {"site": "O6", "mean": -1.91, "tensor": [[-1.74, -0.07, -0.73], [-0.08, -1.56, 0.03], [-0.76, 0.01, -2.42]]}], "infrared_active_frequencies_cm-1": [69, 78, 85, 120, 125, 125, 130, 138, 141, 144, 150, 154, 155, 158, 168, 176, 180, 184, 188, 199, 206, 214, 217, 221, 228, 235, 237, 247, 248, 253, 270, 276, 283, 292, 304, 308, 314, 317, 321, 327, 328, 334, 339, 340, 343, 350, 364, 365, 381, 390, 390, 396, 402, 407, 419, 428, 431, 435, 445, 455, 464, 465, 482, 484, 488, 515, 617, 618, 675, 699, 699, 738, 752, 753, 756, 779, 780, 782, 799, 805, 806, 859, 874, 886, 896, 898, 898, 951, 952, 960, 979, 981, 983, 989, 1012, 1012, 1045, 1052, 1072, 1651, 1667, 1667, 2741, 2818, 2826, 3000, 3002, 3027, 3669, 3675, 3676, 3712, 3718, 3718], "permittivity_that_each_adds": [0.0, 0.04, 0.0, 0.14, 0.0, 0.0, 0.0, 0.01, 0.12, 0.02, 0.04, 0.09, 0.33, 0.09, 0.0, 0.04, 0.1, 0.08, 0.08, 0.0, 0.01, 0.06, 0.05, 0.33, 0.03, 0.01, 0.03, 0.1, 0.17, 0.04, 0.02, 0.09, 0.0, 0.2, 0.06, 0.0, 0.1, 0.01, 0.02, 0.26, 0.0, 0.02, 0.02, 0.15, 0.27, 0.01, 0.0, 0.0, 0.0, 0.02, 0.14, 0.01, 0.0, 0.08, 0.0, 0.0, 0.01, 0.11, 0.2, 0.0, 0.01, 0.0, 0.0, 0.01, 0.01, 0.03, 0.04, 0.0, 0.02, 0.0, 0.03, 0.04, 0.01, 0.0, 0.02, 0.0, 0.0, 0.0, 0.0, 0.01, 0.01, 0.02, 0.01, 0.03, 0.05, 0.0, 0.07, 0.01, 0.0, 0.02, 0.06, 0.01, 0.09, 0.02, 0.01, 0.0, 0.0, 0.02, 0.0, 0.0, 0.0, 0.0, 0.01, 0.0, 0.05, 0.02, 0.01, 0.0, 0.0, 0.0, 0.01, 0.0, 0.0, 0.0], "other_optical_frequencies_cm-1": [96, 107, 122, 144, 152, 183, 201, 217, 225, 245, 257, 290, 305, 331, 334, 344, 372, 381, 391, 431, 442, 493, 525, 682, 747, 758, 782, 814, 883, 910, 962, 987, 1010, 1048, 1651, 2741, 2997, 3668, 3716], "highest_polar_longitudinal_frequency_cm-1": 3720}, "measured": ["Measured: refractive index 1.681 (nchwaningite, at 589 nm, least principal value).", "Measured: refractive index 1.69 (nchwaningite, at 589 nm, greatest principal value)."], "ground_state": {"method": "r²SCAN+U+rVV10", "program": "dft", "energy_above_hull_meV_per_atom": 0, "magnetic_order": "antiferromagnetic"}, "notes_on_the_results": {"notes": ["Light that passes straight through the layers has indices of 1.691 and 1.694, which differ by 0.003.", "For a field straight across the layers the static permittivity is 6.73. Of the 4.61 that the ions add to the mean permittivity, 0.33 comes from the vibration at 155 cm⁻¹ (kinetic energy 45% Mn, 37% O and 18% Si). The lowest vibration that adds 0.1 or more is at 120 cm⁻¹ (61% Mn, 27% O and 11% Si), and adds 0.14. The polar vibrations' mean frequency, weighted by what each adds and taken over inverse squares, is 236 cm⁻¹. That leaves out those under 120 cm⁻¹, which together add only 0.05.", "The lowest optical vibration's kinetic energy is 66% Mn and 30% O, and the highest one's 94% H.", "A proton lies in a short hydrogen bond, which harmonic vibrations describe poorly.", "For comparison, the crystal was relaxed again and calculated wholly in PBEsol, with a U of 3.9 eV on Mn, without dispersion forces. Its volume there is 0.9% larger. Its gap on the k-mesh is then 2.70 eV. That gives a mean electronic permittivity of 3.11 and a static one of 8.21, with the lowest vibration at 69 cm⁻¹. That relaxation, and any run in PBEsol with phonons or Berry phases, count in this record's times, but not in its values."]}, "run_times": {"this_property": ["r²SCAN+U+rVV10 finite-difference Γ-point phonons with their ground state (52 atoms, 36 k-points, spin-polarised): 41 min on 16 vCPUs (AMD EPYC).", "r²SCAN+U+rVV10 single point with Berry-phase polarisation, 79 runs (52 atoms, 72 k-points, spin-polarised): 36 s to 4.3 min each on 16 vCPUs, summing to 71 min.", "HSE06 single point (52 atoms, 12 k-points, spin-polarised): 67 s on 16 vCPUs (AMD EPYC).", "HSE06 DFPT permittivity and Born charges with their ground state (52 atoms, 12 k-points, further k-points of its own for the field's response, spin-polarised): 8.3 min on 32 vCPUs (AMD EPYC).", "PBEsol+U single point (52 atoms, 24 k-points, spin-polarised): 9 s on 16 vCPUs (AMD EPYC).", "PBEsol+U relaxation, 2 runs (52 atoms, spin-polarised): 27 s (24 k-points, 9 steps) and 28 s (80 k-points, 2 steps) on 16 vCPUs (AMD EPYC).", "PBEsol+U single point with band energies, 2 runs (52 atoms, 80 k-points, spin-polarised): 30 s (bands at 20 k-points) and 2.2 min (bands at 75 k-points) on 16 vCPUs.", "PBEsol+U DFPT Γ-point phonons, permittivity and Born charges with their ground state (52 atoms, 36 k-points, further k-points of its own for the field's response, spin-polarised): 9.6 min on 16 vCPUs (AMD EPYC).", "Together these used 38 vCPU-hours."]}}